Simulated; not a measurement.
{"formula": "LaAu2", "space_group": "P6/mmm", "property": "surface energy and work function", "of": {"face": "(1 0 -1 0)", "termination": "Au, with La at 1.37 Å beneath it as cut"}, "method": {"name": "r²SCAN on a slab", "program": "dft", "known_error": "In our r²SCAN tests, work functions were 0.2 eV too low on average and up to 0.7 (37 faces of 16 crystals), and five elements' mean surface energies within 21% of measurement; compounds' are untested."}, "notes": ["The surface stress is rough: in our test on one face of a metal, it went from 0.8 to 1.9 N/m with the mesh and the thickness.", "The cut breaks 22.6 La–Au (3.32 Å) and 11.3 Au–Au (2.75 Å) bonds per nm², for the two new faces together.", "The slab is bare and stoichiometric. A learned potential (PET-OMat) chose its cut and starting positions, from which r²SCAN relaxed it. A reconstruction may have been missed, and no other thickness was tried.", "The values leave out spin–orbit coupling."], "values": {"surface_energy_J_per_m2": 1.13, "work_function_eV": 4.19, "tensile_surface_stress_averaged_over_directions_N_per_m": 1.2, "outer_atoms_move_out_from_slab_middle_A": {"Au": -0.03}}, "structure": {"cell": {"a": 4.757, "c": 3.721}, "sites": [["La", "1a", 0, 0, 0], ["Au", "2d", "1/3", "2/3", 0.5]], "relaxed_in": "r²SCAN", "starting_structure": "a calculated one from the Materials Project", "slab": {"atoms": 12, "thickness_A": 16.5, "surface_cell": {"a": 3.72, "b": 4.76, "gamma": 90.0}}}, "ground_state": {"method": "r²SCAN", "program": "dft", "energy_above_hull_meV_per_atom": 0, "magnetic_order": "none"}, "notes_on_the_results": {"notes": ["The remaining notes are on the crystal's structure and ground state.", "The crystal's relaxation began in space group Imma with 6 atoms in the primitive cell, and ended within 0.03 Å of the higher symmetry of space group P6/mmm."]}, "run_times": {"this_property": ["The learned potential PET-OMat, first guess at the structure, which DFT may not use (3 atoms): 7 s on 4 vCPUs (Intel Xeon).", "The learned potential PET-OMat, screening and relaxations of candidate slabs, 3 runs (at most 112 atoms): from 23 s (1 face) to 2.3 min (12 faces) on 16 vCPUs, summing to 3.1 min.", "r²SCAN relaxation in a fixed cell, 4 runs (cell with vacuum): from 10 s (12 atoms, 64 k-points, 4 steps) to 34 s (24 atoms, 40 k-points, 3 steps) on 16 vCPUs (AMD EPYC), summing to 88 s.", "r²SCAN single point, 4 runs: from 15 s (6 atoms, 1,512 k-points) to 47 s (24 atoms, 84 k-points, cell with vacuum) on 16 vCPUs (AMD EPYC), summing to 1.9 min.", "r²SCAN single point, 4 runs: from 9 s (3 atoms, 2,592 k-points) to 43 s (12 atoms, 144 k-points, cell with vacuum) on 4 vCPUs (AMD EPYC), summing to 98 s.", "Together these used 1.8 vCPU-hours.", "These runs were for 4 cuts of its faces together."]}}